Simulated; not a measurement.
{"formula": "NpNiSn", "space_group": "Pnma", "property": "magnetic ground state among collinear orders", "method": {"name": "r²SCAN", "program": "dft", "known_error": "On compounds of Ce, Yb and the actinides in our tests, it told rightly whether a magnet has a net moment or is an antiferromagnet in 29 of 41, and gave moments to 30 of 43 that have no magnetic order."}, "notes": ["The moments are spins alone, and a site's is that within a sphere whose radius is about 0.4 of its atom's shortest bond.", "The values with spin–orbit coupling rest on a further run, with no atom moved and the spins started along c. All the others leave it out.", "A partly filled 5f shell has several states in r²SCAN, and a calculation can end in one that is up to 0.1 eV per atom above the lowest, with another gap and another ranking of the magnetic orders. In our tests, r²SCAN's volumes for metals with moments on uranium, plutonium or americium ran from 6% too small to 15% too large.", "The moments on neptunium are the spins alone, without the orbital moment, which opposes the spin and is usually as large or larger. The real moments on neptunium, and their order, may be quite different, and in many such metals they vanish.", "DFT can miss strong correlation in the 5f bands of neptunium, so the real states at the Fermi level may be quite different.", "r²SCAN can give a metal moments that are too large, or that the real one lacks, and can choose the wrong order."], "caution": "Some of these results are doubtful; see the notes after them.", "values": {"magnetic_order": "antiferromagnetic", "kind_of_order_is_decided_in_this_method": true, "net_moment_μB_per_formula_unit": 0.0, "site_moments_μB": {"Np": [3.65, -3.65]}, "with_spin_orbit": {"sizes_of_spin_moments_μB": {"Np": 3.48}}, "without_it_on_the_same_k_points": {"sizes_of_spin_moments_μB": {"Np": 3.65}}, "list_of_orders_from_another_structure_or_filling": [{"order": "spins opposed in half of the Np–Np pairs at 3.60 Å, none at 3.87 Å and all at 7.18 Å", "energy_meV_per_magnetic_atom": -89}, {"order": "spins opposed in half of the Np–Np pairs at 3.60 Å, half at 3.87 Å and all at 7.18 Å", "energy_meV_per_magnetic_atom": -88}, {"order": "spins opposed in half of the Np–Np pairs at 3.60 Å, half at 3.87 Å and none at 7.18 Å", "energy_meV_per_magnetic_atom": -86}, {"order": "spins opposed in half of the Np–Np pairs at 3.60 Å, none at 3.87 Å and none at 7.18 Å", "energy_meV_per_magnetic_atom": -85}, {"order": "the ground state's order (spins opposed in none of the Np–Np pairs at 3.60 Å, all at 3.87 Å and none at 7.18 Å)", "energy_meV_per_magnetic_atom": -14.8}, {"order": "parallel spins", "energy_meV_per_magnetic_atom": 0}, {"order": "spins opposed in all of the Np–Np pairs at 3.60 Å, none at 3.87 Å and none at 7.18 Å", "energy_meV_per_magnetic_atom": 7.0}]}, "structure": {"cell": {"a": 7.557, "b": 4.618, "c": 7.176}, "sites": [["Np", "4c", 0.0319, 0.25, 0.1858], ["Ni", "4c", 0.3223, 0.25, 0.9257], ["Sn", "4c", 0.1807, 0.25, 0.6003]], "relaxed_in": "r²SCAN", "starting_structure": "a calculated one from the Materials Project"}, "measured": ["The measured magnetic order of its Np atoms is antiferromagnetic, at low temperature (Javorsky et al., Journal of Alloys and Compounds, 1999).", "A real order can be non-collinear, or repeat over a longer distance than any of the few arrangements that are calculated."], "ground_state": {"method": "r²SCAN", "program": "dft", "energy_above_hull_meV_per_atom": 0}, "notes_on_the_results": {"notes": ["By their coarse meshes of k-points, the list's energies can be several meV off.", "Spins are parallel out to 3.56 Å, and opposed in all of the Np–Np pairs at 3.89 Å and in none at 4.62 Å. The spins form alternating (100) layers, 3.8 Å apart.", "This is the lowest state found from 13 collinear starts. The list's distances and energies, per Np, are from rougher runs with fewer k-points, on the structure to which parallel spins first relaxed. With the two compared states relaxed and with the full k-points, this state lies 10.7 meV per Np below parallel spins. The order that is lowest in the list ends 2.2 meV per Np above this one. The list leaves out further states, from −81 up.", "Parallel spins gain 84 meV per Np by a distortion that changes the crystal's symmetry, to which an opposed order led, and the comparison allows for that. Much of that gain may come from another filling of the f orbitals, and not from the atoms' moves.", "A distortion to a lower symmetry strains the crystal by up to 0.4% and shifts atoms by up to 0.01 Å, which is averaged out in the structure that is given.", "The list is from before parallel spins gained 84 meV per Np, so its differences hold much of that gain, and aren't couplings of the spins."]}}